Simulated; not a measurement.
{"material": "Fd-3m MgAl₂O₄(110) on Im-3m Ta(110)", "what": "A dielectric film's permittivity, and the inverse capacitance of its ideal interface, calculated in r²SCAN+rVV10", "check_against_measurements": "The interface capacitance from this method failed its check against measurements, so it is only an ideal, abrupt interface's and shouldn't be taken for a real device's. On six measured capacitors it did worse than guessing, being about 60 m²/F too low for two of amorphous Al₂O₃, for which sapphire stood in, and from 7 too low to 9 too high for the others. The permittivities were far better than guessing, but also missed the bars that were set beforehand: the static one through a few crystals with soft modes, and the electronic one narrowly.", "cell": {"method": "Both lattices are from r²SCAN+rVV10 in VASP, and the electrode is strained to fit the film. This is the pair's smallest fit, whose faces needn't be those that would grow. The learned potential PET-MAD, with D3's dispersion, relaxed 32 placings and chose the endings and how the two lie. r²SCAN+rVV10 in our DFT code then relaxed the stack to 0.01 eV/Å, within any symmetry that it nearly had, and with the electrode's last 3 Å held where that potential left it. The DFT runs have no spin. It wasn't searched for unstable modes, and nothing tests whether the two would react.", "film": {"bulk_lattice_lengths_A": [8.062, 8.062, 8.062], "atoms": 112, "thickness_between_outer_atoms_A": 22.8, "plane_at_the_interface_before_relaxing": "2 O and 1 Al"}, "electrode": {"bulk_lattice_lengths_A": [3.294, 3.294, 3.294], "atoms": 30, "thickness_between_outer_atoms_A": 9.6, "plane_at_the_interface_before_relaxing": "6 Ta", "strain_in_the_plane": "−0.1% and −0.1%"}, "shortest_distance_across": "2.17 Å, from the electrode's Ta to the film's O"}, "definitions": "The permittivity is along the film's normal. For a film of thickness t, 1/C per area is t/(ε ε₀) plus this one interface's inverse capacitance, and a capacitor's other interface adds its own. t counts from where the film would begin if all its atoms had the density of its middle, and each Å by which that plane is moved into the film adds 11.29/ε m²/F. A negative value only means that the film acts thinner than t. The added oxide thickness is the same quantity in Å of SiO₂. The electrode's imperfect screening is included. A small part of that, the Fermi level's rise within its bands, was worked out from its levels outside the program. Here t counts from 1.03 Å above the electrode's highest atom. Our DFT code's own output counts t from the input's dielectric_boundary, midway between the two sides, and lacks that small part, so it prints another value.", "with_relaxed_ions": {"method": "r²SCAN+rVV10, on 5×3 k-points with 0.15 eV of Gaussian smearing. A charged sheet over the film draws in 3×10¹² holes per cm², and the values come from a straight line through the potential's change in the film. The ions relax in its field, at 0 K, with the film free along its normal and in shear but clamped in its plane. Constant forces cancel those that the first relaxation left. Electrons were tried first, with frozen ions, and gave no value.", "program": "Our DFT code (PAW, 500 eV)", "known_error": "The permittivity was a median of 4% from measurements at room temperature, on 39 crystals, but four of the five measured above 30 came out 18 to 110% too high. The inverse capacitance failed its check, and in trials on about 40 stacks a thicker film, a tighter relaxation or an electrode's finer k-mesh moved it by up to 0.8 m²/F, but for one that then fell into another structure.", "warnings": ["Some of these results are doubtful; see the notes after them."], "errors_from_the_lines_bend_and_any_leak_alone": {"permittivity": 0.1, "inverse_capacitance_m2_per_F": 0.2}, "static_permittivity": 7.93, "inverse_interface_capacitance_m2_per_F": -4.3, "added_oxide_thickness_A": -1.5, "notes_on_the_results": {"warnings": ["The gate stack's results may be inaccurate because the permittivity varies by 1.5% near the middle of the film. Use a thicker film of one material."]}}, "with_frozen_ions": {"method": "r²SCAN+rVV10, on 5×3 k-points with 0.15 eV of Gaussian smearing. A charged sheet over the film draws in 3×10¹² holes per cm², and the values come from a straight line through the potential's change in the film. The ions are frozen. Electrons were tried first, with frozen ions, and gave no value.", "program": "Our DFT code (PAW, 500 eV)", "known_error": "The permittivity was 5% too high on average, against 36 measured crystals. This inverse capacitance wasn't compared with measurements. A k-mesh twice as fine moved it by up to 0.3 m²/F on ten electrodes. VASP repeated it within 0.5 on five of the six stacks that had a value in both codes.", "errors_from_the_lines_bend_and_any_leak_alone": {"permittivity": 0.006, "inverse_capacitance_m2_per_F": 0.1}, "electronic_permittivity": 2.94, "inverse_interface_capacitance_m2_per_F": -1.7, "added_oxide_thickness_A": -0.6}, "bulk_crystal": {"method": "The dielectric response of the film's bulk crystal in r²SCAN+rVV10, along the film's normal, at 0 K and in a fixed cell", "program": "our DFT code", "known_error": "Against measurements, the electronic value was 5% too high on average (41 crystals). The static one was a median of 5% off (43), but up to 60% too high where a mode is soft, and over three times too high in rutile.", "pressure_at_this_lattice_GPa": 0.7, "static_permittivity": 7.88, "electronic_permittivity": 2.94}, "structure": {"about": "As relaxed above. The first 112 atoms are the film's.", "cell_in_the_plane_A": [[5.7, 0.0], [0.0, 8.062]], "symbols": "O Al O Mg Mg Al Al O O O O O O Al Al O O Mg Mg Al Al O O O O O O Al Al O O Mg Mg Al Al O O O O O O Al Al O O Mg Mg Al Al O O O O O O Al Al O O Mg Mg Al Al O O O O O O Al Al O O Mg Mg Al Al O O O O O O Al Al O O Mg Mg Al Al O O O O O O Al Al O O Mg Mg Al Al O O O O O Al O Ta Ta Ta Ta Ta Ta Ta Ta Ta Ta Ta Ta Ta Ta Ta Ta Ta Ta Ta Ta Ta Ta Ta Ta Ta Ta Ta Ta Ta Ta", "positions_A": "0.86 0.45 39.46; 0.17 6.96 39.11; 0.10 5.17 39.24; 0.11 1.89 38.27; 2.64 0.03 38.21; 4.44 4.86 37.97; 1.33 4.84 37.83; 1.37 6.70 37.77; 1.55 3.11 37.95; 4.34 6.93 38.16; 4.27 3.07 38.05; 5.64 5.11 36.62; 2.93 4.87 36.91; 2.92 2.89 36.77; 0.03 6.99 36.47; 0.02 0.80 36.51; 2.86 1.02 36.54; 2.87 5.97 35.26; 5.71 3.89 35.12; 1.44 0.97 35.22; 4.28 0.95 35.23; 4.12 2.83 35.23; 4.43 7.11 35.17; 1.61 2.85 35.21; 1.29 7.10 35.12; 2.86 1.05 33.96; 0.00 0.86 33.94; 5.71 7.01 33.72; 2.86 2.96 33.81; 2.86 4.88 33.64; 0.01 5.09 33.61; 0.01 1.95 32.34; 2.86 -0.05 32.37; 4.28 4.98 32.35; 1.44 4.98 32.35; 1.28 6.89 32.32; 1.59 3.07 32.36; 4.44 6.89 32.33; 4.13 3.07 32.37; 5.71 5.08 31.07; 2.86 4.87 31.08; 2.86 2.96 30.93; 5.71 6.99 30.90; 0.01 0.84 30.76; 2.86 1.05 30.77; 2.86 5.98 29.50; 5.71 3.97 29.49; 1.43 0.95 29.49; 4.28 0.95 29.49; 4.13 2.86 29.50; 4.44 7.10 29.48; 1.59 2.86 29.50; 1.28 7.10 29.48; 2.86 1.06 28.22; 5.71 0.84 28.21; 0.01 7.00 28.05; 2.86 2.97 28.08; 2.86 4.87 27.91; 5.71 5.09 27.90; 5.71 1.95 26.63; 2.86 -0.06 26.64; 4.28 4.98 26.64; 1.43 4.98 26.64; 1.28 6.89 26.62; 1.59 3.07 26.65; 4.44 6.89 26.62; 4.13 3.07 26.65; 0.01 5.09 25.35; 2.86 4.87 25.37; 2.86 2.96 25.23; 0.01 6.99 25.19; 5.71 0.83 25.04; 2.86 1.05 25.06; 2.86 5.99 23.79; 0.01 3.98 23.76; 1.43 0.95 23.78; 4.29 0.95 23.78; 4.13 2.86 23.81; 4.44 7.10 23.75; 1.59 2.86 23.81; 1.28 7.10 23.76; 2.86 1.06 22.52; 0.01 0.84 22.49; 0.01 7.01 22.31; 2.86 2.99 22.41; 2.87 4.89 22.21; 0.01 5.10 22.17; 5.72 1.95 20.89; 2.87 7.98 20.96; 4.30 4.98 20.91; 1.43 4.98 20.91; 1.28 6.88 20.90; 1.59 3.06 21.00; 4.45 6.88 20.84; 4.15 3.07 21.00; 5.71 5.07 19.57; 2.87 4.85 19.68; 2.88 2.91 19.65; 0.04 6.96 19.36; 5.72 0.85 19.28; 2.91 1.03 19.38; 2.96 6.12 18.24; 5.71 3.98 17.88; 1.49 0.89 18.14; 4.31 0.96 18.03; 4.11 2.87 18.22; 4.51 7.20 17.90; 1.57 2.83 18.27; 1.38 7.15 18.11; 2.79 0.94 16.78; 2.79 3.27 17.01; 3.00 5.05 16.65; 2.59 7.26 6.00; 1.63 0.54 8.21; 2.57 7.26 10.58; 1.64 0.54 12.94; 2.54 7.29 15.23; 3.54 1.89 6.00; 2.58 3.23 8.21; 3.56 1.89 10.53; 2.58 3.25 12.80; 3.63 1.85 15.00; 4.49 4.57 6.00; 3.53 5.92 8.21; 4.48 4.58 10.54; 3.51 5.94 12.90; 4.43 4.55 15.09; 5.44 7.26 6.00; 4.48 0.54 8.21; 5.43 7.26 10.58; 4.52 0.50 12.90; 5.48 7.25 15.61; 0.69 1.89 6.00; 5.43 3.23 8.21; 0.70 1.88 10.55; 5.45 3.22 12.86; 0.65 1.92 15.20; 1.64 4.57 6.00; 0.68 5.92 8.21; 1.61 4.57 10.54; 0.64 5.96 12.92; 1.50 4.61 15.06"}, "run_times": ["structure search with the learned potential PET-MAD and D3 (142 atoms): 381 s on 16 vCPUs (AMD EPYC).", "r²SCAN+rVV10 relaxation of the stack in our DFT code (142 atoms): 799 s on 16 vCPUs (AMD EPYC).", "r²SCAN+rVV10 gating of the stack with frozen ions in our DFT code, 2 runs (142 atoms): 646 to 678 s each on 16 vCPUs (AMD EPYC).", "r²SCAN+rVV10 gating of the stack with relaxed ions in our DFT code (142 atoms): 1,284 s on 32 vCPUs (AMD EPYC).", "r²SCAN+rVV10 dielectric response of the bulk crystal in our DFT code (14 atoms): 46 s on 16 vCPUs (AMD EPYC)."]}